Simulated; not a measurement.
{"formula": "Na3Cd2IrO6", "space_group": "C2/m", "property": "magnetic moments under pressure", "method": {"name": "r²SCAN, from cells of slightly less and more volume with the shape and atoms relaxed, at 0 K", "program": "dft", "known_error": "In our tests of r²SCAN on three strongly magnetic metals, the net moment's fall with pressure was within 12% of the measured one in two of them, but three times too small in YFe₂, and in 29 crystals whose d ln m/d ln V was 1 or more, another meta-GGA found no magnetic order in half, and typically differed by a factor of two in the rest."}, "notes": ["The values leave out spin–orbit coupling.", "The remaining notes are on the crystal's structure and ground state.", "Without a U, r²SCAN can turn an insulating oxide or halide with moments into a metal.", "The magnetic orders were compared without spin–orbit coupling, which is strong on Ir, and can change which is lowest.", "r²SCAN can give a metal moments that are too large, or that the real one lacks, and can choose the wrong order."], "caution": "The crystal's structure or ground state is in some doubt; see the notes after the results.", "values": {"log_moment_slope_with_log_volume": 0.08, "hydrostatic_bulk_modulus_GPa": 90.2}, "structure": {"cell": {"a": 5.685, "b": 9.835, "c": 5.648, "beta": 110.46}, "sites": [["Na", "2a", 0, 0, 0], ["Na", "4g", 0, 0.3322, 0], ["Cd", "4h", 0, 0.1685, 0.5], ["Ir", "2d", 0, 0.5, 0.5], ["O", "4i", 0.2833, 0, 0.7046], ["O", "8j", 0.2168, 0.3535, 0.7172]], "relaxed_in": "r²SCAN", "starting_structure": "a measured one from the Crystallography Open Database"}, "ground_state": {"method": "r²SCAN", "program": "dft", "energy_above_hull_meV_per_atom": 17, "magnetic_order": "antiferromagnetic"}, "notes_on_the_results": {"notes": ["With 2% less and more volume (steps of 0.02 in ln V), and the shape and atoms relaxed, in the same magnetic order, the pressure changes by +1.89 and −1.72 GPa, which is a bulk modulus of 90.2 GPa. Each 1% of volume changes a by 0.24%, b by 0.25% and c by 0.47%, and the angles too.", "The integral of the spin density's size, which is 0.17 μB per atom, changes by −0.17% when squeezed and by +0.15% when stretched, so d ln m/d ln V is 0.08.", "The remaining notes are on the crystal's structure and ground state.", "Spin–orbit coupling takes the ground state's density of states at the Fermi level from 0.08 to 0.14 per eV per atom.", "By the formula's charges, its Ir has four 5d electrons, and in an octahedron spin–orbit coupling usually leaves such an ion with no moment (J = 0). So the real crystal may well have no moments on Ir, and no order of them. In our tests K₂OsBr₆ and Ba₂YIrO₆ kept their moments even with the coupling, though both are really non-magnetic (Warzanowski et al., doi:10.1103/PhysRevB.108.125120, 2023; and Hammerath et al., arXiv:1707.06027, 2017)."]}, "run_times": {"this_property": ["r²SCAN relaxation in a fixed cell, 7 runs (24 atoms, 300 k-points, spin-polarised): from 46 s (1 step) to 2.5 min (5 steps) on 16 vCPUs (AMD EPYC), summing to 13 min."]}}